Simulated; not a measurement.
{"formula": "AgAlSe2", "space_group": "I-42d", "property": "the gap and the moments in a hybrid functional", "method": {"name": "a hybrid functional, starting from the crystal as relaxed in r²SCAN", "program": "dft", "settings": {"hybrid": "r2SCAN0"}, "run_in": "r²SCAN0", "as_run": ["The DFT code calculated the crystal as relaxed in r²SCAN, with no atom moved, in r²SCAN0, which has 25% exact exchange at every range, with the rest of exchange and correlation from r²SCAN."], "in_general": "Bands and any moments are made self-consistent in the hybrid from the ground state's magnetic order, with atoms held and without spin–orbit coupling. The less a crystal screens, the more exact exchange it needs. In our tests against 125 nonmagnetic solids' measured gaps, HSE06 was mostly nearer where PBE0 gave under 5 eV, which averaged 0.5 too wide. PBE0 was nearer above. Beyond 6.5 eV both fell short. The DFT code gives the levels and the moments, and our own scripts find the band edges among them."}, "notes": ["The DFT code calculated the crystal as relaxed in r²SCAN, with no atom moved, in r²SCAN0, which has 25% exact exchange at every range, with the rest of exchange and correlation from r²SCAN."], "values": {"band_gap_by_r²SCAN0_in_eV": 3.3}, "structure": {"cell": {"a": 6, "c": 10.939}, "sites": [["Ag", "4a", 0, 0, 0], ["Al", "4b", 0, 0, 0.5], ["Se", "8d", 0.2876, 0.25, 0.125]], "relaxed_in": "r²SCAN", "starting_structure": "a measured one from the Crystallography Open Database"}, "notes_on_the_results": {"notes": ["Band gap (r²SCAN0): 3.30 eV, direct, at Γ. r²SCAN's own gap is 1.79 eV, and direct."]}, "run_times": {"this_calculation": ["r²SCAN0 single point with band energies (8 atoms, 75 k-points, bands at 4 k-points): 37 s on 16 vCPUs (AMD EPYC)."]}}